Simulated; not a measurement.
{"formula": "Pr5Si2O8(SeO3)3F", "space_group": "P-1", "property": "orbital make-up of the electronic states", "method": {"name": "r²SCAN, with Löwdin's projections of the states", "program": "our DFT code", "known_error": "In our tests on 61 crystals, our DFT code and VASP agreed within 0.05 eV on a centre and 1 point on a share nine times in ten, but another choice of orbitals often changes a share by 10 to 60% of itself, and typically moves a centre by 0.1 eV, or by 0.3 for an early metal's d and 0.7 for a metal's p."}, "notes": ["Our DFT code projects the states on free atoms' orbitals, made orthogonal by Löwdin's method, and our own script averages over energy, so counts and shares are approximate.", "A shell's centre is the mean energy of the middle 80% of its filled states, over all its element's atoms, and its marks are the means around their 10% and 90% points. Its count includes its share of the bonds, so a formally empty shell has one too.", "What a shell has below the lowest energy that is counted, as in the 2s bands of N, O and F, is left out, so its count can be short.", "Energies are from the valence-band top, and states are counted down to −12 eV. A shell may have gaps between its marks, so its centre is a mean and needn't be a level. Weight in a distant band can pull a mark far out, and the centre too.", "The shares of the highest filled and the lowest empty state are means over any states that are degenerate with them. Those within 0.3 eV can differ, since a flatter band nearby can outweigh that state.", "The rest of the states lies in shells that aren't named, such as most elements' outer s, or in no orbital, as between the atoms. Most metals' empty p shells aren't projected on, so their neighbours' counts and shares take in part of that weight.", "The d shell of Pr is wide enough to take in part of the neighbours' states, so its weight in the filled states can be too high.", "These states are calculated without spin–orbit coupling, which would split Se 4p.", "The remaining notes are on the crystal's structure and ground state.", "Pr is calculated as trivalent, with its 4f electrons held in the core, so their moment and levels are left out. Its PAW file is pslibrary's, regenerated with an added f projector that was set by agreement with VASP.", "Pr's filled 4f level can really lie above the anions' bands, and narrow the gap greatly.", "The gap in r²SCAN is usually too narrow, unless a real 4f level lies inside it."], "values": {"filled_shells": {"Pr 5d": {"electrons_per_atom": 1.1, "centre_eV": -2.99, "lower_mark_eV": -5.6, "upper_mark_eV": -1.0}, "Si 3p": {"electrons_per_atom": 0.9, "centre_eV": -3.62, "lower_mark_eV": -4.3, "upper_mark_eV": -2.3}, "Se 4p": {"electrons_per_atom": 2.1, "centre_eV": -4.82, "lower_mark_eV": -6.2, "upper_mark_eV": -1.2}, "O 2p": {"electrons_per_atom": 4.9, "centre_eV": -2.31, "lower_mark_eV": -5.3, "upper_mark_eV": -0.6}, "F 2p": {"electrons_per_atom": 5.5, "centre_eV": -3.88, "lower_mark_eV": -4.5, "upper_mark_eV": -2.5}}, "shares_within_0.3_eV_of_the_valence_band_top_percent": {"O 2p": 86, "Se 4p": 5, "Pr 5d": 2, "the rest": 6}, "shares_within_0.3_eV_of_the_conduction_band_bottom_percent": {"Se 4p": 44, "O 2p": 20, "Pr 5d": 18, "the rest": 18}, "shares_of_the_highest_filled_state_percent": {"O 2p": 86, "Se 4p": 6, "Pr 5d": 1, "the rest": 7}, "shares_of_the_lowest_empty_state_percent": {"Se 4p": 46, "Pr 5d": 19, "O 2p": 19, "the rest": 17}}, "structure": {"cell": {"a": 7.059, "b": 9.865, "c": 12.927, "alpha": 70.55, "beta": 76.87, "gamma": 69.47}, "sites": [["Pr", "2i", 0.0951, 0.1365, 0.3961], ["Pr", "2i", 0.298, 0.9738, 0.7365], ["Pr", "2i", 0.2983, 0.4185, 0.6228], ["Pr", "2i", 0.3107, 0.9197, 0.1441], ["Pr", "2i", 0.3524, 0.4701, 0.2605], ["Si", "2i", 0.1183, 0.7229, 0.3832], ["Si", "2i", 0.4779, 0.7941, 0.5287], ["Se", "2i", 0.0836, 0.6273, 0.8386], ["Se", "2i", 0.0869, 0.226, 0.8924], ["Se", "2i", 0.464, 0.2932, 0.0264], ["O", "2i", 0.0214, 0.9053, 0.3448], ["O", "2i", 0.0227, 0.0852, 0.8733], ["O", "2i", 0.0296, 0.6277, 0.3326], ["O", "2i", 0.0896, 0.6615, 0.5178], ["O", "2i", 0.0944, 0.8019, 0.7617], ["O", "2i", 0.0961, 0.3772, 0.2289], ["O", "2i", 0.143, 0.1614, 0.0221], ["O", "2i", 0.2456, 0.905, 0.526], ["O", "2i", 0.293, 0.5151, 0.78], ["O", "2i", 0.3224, 0.1947, 0.8112], ["O", "2i", 0.3542, 0.6904, 0.3185], ["O", "2i", 0.3626, 0.6732, 0.0881], ["O", "2i", 0.3778, 0.1703, 0.587], ["O", "2i", 0.4284, 0.1968, 0.3692], ["O", "2i", 0.4388, 0.692, 0.8711], ["O", "2i", 0.4537, 0.8987, 0.9499], ["O", "2i", 0.4916, 0.3879, 0.4418], ["F", "2i", 0.3468, 0.0482, 0.2565]], "relaxed_in": "r²SCAN", "starting_structure": "a calculated one from the Materials Project"}, "ground_state": {"method": "r²SCAN", "program": "our DFT code", "energy_above_hull_meV_per_atom": 0, "magnetic_order_without_4f_moments": "none"}, "run_times": {"this_property": ["Our DFT code, r²SCAN single point with density of states (56 atoms, 36 k-points, 315-point k-mesh for the density of states): 7.3 min on 16 vCPUs (AMD EPYC)."]}}